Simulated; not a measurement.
{"series": "A radical breaks one of a surface atom's bonds (the etchant: F; the surface: Ge(111), with one F on each top Ge atom; the site: 1; the atom's end groups at first: F; the atom that the radical attacks: the reacting one; the kind of bond: one to the solid; the earlier steps' gas: F₂)", "what_changes": "the number of earlier steps on that atom", "about": "These values are gathered from the members' own records, and the series may have further members that aren't given here. A pair of members is compared in the methods that have both. The methods disagree on it if two put it in opposite orders, each by more than any stated margin, and it's otherwise too close to tell if one is within that margin. Signs are counted likewise. A percentage is null where the mean size is within the margin. Agreement between methods doesn't show that they're right.", "quantities": [{"quantity": "the reaction energy, in eV", "methods_and_checks": ["Plane-wave PAW DFT on slabs in the DFT code, with no zero-point terms. A learned potential proposed the structures, r²SCAN+rVV10 converged them, and any other method is a single point on those. For five abstractions of H from silanes and germane by H or Br atoms in the gas, whose measured activation energies are 0.03 to 0.22 eV, r²SCAN+rVV10 and HSE06-D3(BJ) gave no barrier, and CCSD(T) on r²SCAN+rVV10's paths was 67% too low, so all missed our mark. The highest step of one atom's removal didn't predict the measured activation energies of eight whole etches of Si and SiO₂, and missed our mark. Three of those, all by halogens or their atoms, had a stage for which no path to a stable product was found, and the other five were off by 0.8 eV on average (about 80%). RPBE has no dispersion term, so can put a state that dispersion binds, as it does a large adsorbed molecule, far too high. The methods' agreement is therefore also counted without it."], "members": [{"member": "0, (*Ge)₃GeF, bond to *Ge (a back bond)", "note": "Other bonds changed too, so its value isn't this step's. One of its states has partly filled levels, and so no true spin state. In its product one of the surface's halogens bridges two atoms. In its product one of the surface's halogens bridges two atoms."}, {"member": "1, (*Ge)₂GeF₂, bond to *Ge (a back bond)", "note": "Its own record lists a doubt. A search for the etchant's first reaction there has a record of its own. In the surface before the step F74 lies 1.8 Å under Ge46, where it may not get directly from the gas.", "r²SCAN+rVV10": -3.29, "HSE06-D3(BJ)": -3.04, "rev-vdW-DF2": -3.45, "RPBE": -3.1}, {"member": "2, (*Ge)GeF₃, bond to *Ge (a back bond)", "note": "Its own record lists a doubt. In the surface before the step F76 lies 2.4 Å under Ge46, where it may not get directly from the gas. Earlier steps left its group in a pit, and the value includes the relief of any strain there.", "r²SCAN+rVV10": -3.09, "HSE06-D3(BJ)": -3.12, "rev-vdW-DF2": -3.42, "RPBE": -4.09}], "agreement": {"margin": 0.03, "all methods but RPBE": {"on_each_member's_sign": {"agree": 2, "disagree": 0}, "on_each_pair's_order": {"agree": 0, "disagree": 1}}, "all methods": {"on_each_member's_sign": {"agree": 2, "disagree": 0}, "on_each_pair's_order": {"agree": 0, "disagree": 1}}, "HSE06-D3(BJ) against r²SCAN+rVV10": {"on_each_member's_sign": {"agree": 2, "disagree": 0}, "on_each_pair's_order": {"agree": 0, "disagree": 1}, "mean_difference": 0.11, "mean_absolute_difference_as_percent_of_the_mean_size": 4.4, "mean_absolute_difference_in_changes_between_members_as_percent_of_their_mean_size": 140.0}, "rev-vdW-DF2 against r²SCAN+rVV10": {"on_each_member's_sign": {"agree": 2, "disagree": 0}, "on_each_pair's_order": {"agree": 0, "disagree": 0, "too_close_to_tell": 1}, "mean_difference": -0.245, "mean_absolute_difference_as_percent_of_the_mean_size": 7.7, "mean_absolute_difference_in_changes_between_members_as_percent_of_their_mean_size": 85.0}, "RPBE against r²SCAN+rVV10": {"on_each_member's_sign": {"agree": 2, "disagree": 0}, "on_each_pair's_order": {"agree": 0, "disagree": 1}, "mean_difference": -0.405, "mean_absolute_difference_as_percent_of_the_mean_size": 18.7, "mean_absolute_difference_in_changes_between_members_as_percent_of_their_mean_size": 595.0}}}]}